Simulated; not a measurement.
{"formula": "CaCr2(P2O7)2", "space_group": "P1", "property": "orbital make-up of the electronic states", "method": {"name": "r²SCAN+U (U = 1 eV on Cr), with Löwdin's projections of the states", "program": "our DFT code", "known_error": "In our tests on eleven compounds of Cr to Ni, VASP's U, which acts on other orbitals than our DFT code's, gave the d states 1 to 9 points more of the valence edge, in one made the lowest empty state another band's, and moved the d states' centre up by up to 0.4 eV and the anion's p down by up to 0.6 in the five where those were compared, while another choice of orbitals often changes a share by 10 to 60% of itself."}, "notes": ["Our DFT code projects the states on free atoms' orbitals, made orthogonal by Löwdin's method, and our own script averages over energy, so counts and shares are approximate.", "A shell's centre is the mean energy of the middle 80% of its filled states, over all its element's atoms, and its marks are the means around their 10% and 90% points. Its count includes its share of the bonds, so a formally empty shell has one too.", "Energies are from the valence-band top, and states are counted down to −12 eV. A shell may have gaps between its marks, so its centre is a mean and needn't be a level. Weight in a distant band can pull a mark far out, and the centre too.", "The U lowers the filled states of the shell that it acts on and raises the empty ones, so these figures depend on its size.", "The shares of the highest filled and the lowest empty state are means over any states that are degenerate with them. Those within 0.3 eV can differ, since a flatter band nearby can outweigh that state.", "The rest of the states lies in shells that aren't named, such as most elements' outer s, or in no orbital, as between the atoms. Most metals' empty p shells aren't projected on, so their neighbours' counts and shares take in part of that weight.", "The empty d shell of Ca is projected on for the shares, and not for the counts.", "The d shell of Ca is wide enough to take in part of the neighbours' states, so its weight in the filled states can be too high.", "The remaining notes are on the crystal's structure and ground state.", "In our tests on oxides, the gap in r²SCAN with a U missed measured ones by 0.5 eV on average, and was about as often too wide as too narrow.", "r²SCAN+U can choose the wrong magnetic order, or give one to a crystal that really has none."], "caution": "Some of these results are doubtful; see the notes after them.", "structure": {"cell": {"a": 6.276, "b": 6.311, "c": 6.923, "alpha": 65.06, "beta": 86.52, "gamma": 82.13}, "sites": [["Ca", "1a", -0.0132, -0.0024, 0.007], ["Cr", "1a", 0.5365, 0.5625, 0.1254], ["Cr", "1a", 0.8247, 0.7178, 0.7015], ["P", "1a", 0.0526, 0.4327, 0.1634], ["P", "1a", 0.3067, 0.8494, 0.6784], ["P", "1a", 0.5683, 0.9853, 0.2702], ["P", "1a", 0.7821, 0.2998, 0.5644], ["O", "1a", 0.1252, 0.2426, 0.0958], ["O", "1a", 0.1362, 0.7017, 0.675], ["O", "1a", 0.2184, 0.5948, 0.1492], ["O", "1a", 0.2342, 0.033, 0.7561], ["O", "1a", 0.3848, 0.9749, 0.4373], ["O", "1a", 0.513, 0.6886, 0.7988], ["O", "1a", 0.5148, 0.8768, 0.1243], ["O", "1a", 0.5833, 0.4259, 0.4327], ["O", "1a", 0.5988, 0.241, 0.1379], ["O", "1a", 0.7781, 0.8514, 0.3924], ["O", "1a", 0.7819, 0.0361, 0.6988], ["O", "1a", 0.8392, 0.3957, 0.7204], ["O", "1a", 0.8515, 0.6028, 0.0351], ["O", "1a", 0.9791, 0.325, 0.4032]], "relaxed_in": "r²SCAN+U (U = 1 eV on Cr)", "starting_structure": "a calculated one from the Alexandria database"}, "values": {"filled_shells": {"Cr 3d": {"electrons_per_atom": 4.0, "centre_eV": -2.38, "lower_mark_eV": -6.1, "upper_mark_eV": -0.4}, "P 3p": {"electrons_per_atom": 1.1, "centre_eV": -6.06, "lower_mark_eV": -10.0, "upper_mark_eV": -2.6}, "O 2p": {"electrons_per_atom": 5.0, "centre_eV": -3.64, "lower_mark_eV": -7.4, "upper_mark_eV": -1.1}}, "shares_within_0.3_eV_of_the_valence_band_top_percent": {"O 2p": 59, "Cr 3d": 37, "P 3p": 1, "the rest": 3}, "shares_within_0.3_eV_of_the_conduction_band_bottom_percent": {"Cr 3d": 72, "O 2p": 13, "P 3p": 2, "the rest": 13}, "shares_of_the_highest_filled_state_percent": {"O 2p": 61, "Cr 3d": 36, "the rest": 3}, "shares_of_the_lowest_empty_state_percent": {"Cr 3d": 74, "O 2p": 10, "P 3p": 2, "the rest": 14}}, "ground_state": {"method": "r²SCAN+U", "program": "our DFT code", "energy_above_hull_meV_per_atom": 19, "magnetic_order": "antiferromagnetic"}, "notes_on_the_results": {"notes": ["What a shell has below the lowest energy that is counted, as in the 2s bands of N, O and F, is left out, so its count can be short. That limit may run through a band here, so the marks and centres of P 3p may depend on it."]}, "run_times": {"this_property": ["Our DFT code, r²SCAN+U single point with density of states, 2 runs (42 atoms, 48 k-points, 360-point k-mesh for the density of states, spin-polarised): 5.8 to 6.6 min each on 16 vCPUs (AMD EPYC).", "Of these, the runs added for the analysis of the shells (methods run: r²SCAN+U) used 1.8 vCPU-hours.", "Of these, the runs added for the analysis of the band edges (methods run: r²SCAN+U) used 93 vCPU-minutes.", "A calculation may also rest on runs that weren't added for it."]}}